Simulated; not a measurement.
{"what": "The least recoil energy that knocks TiCl off a surface, as in sputtering and in the ion step of plasma atomic layer etching", "surface": "bare TiN(111), ending in Ti, then modified (N replaced by 3 Cl: 3 in the cell, or 3.2 per nm²)", "kick": "It's given to the group TiCl, led by its Ti, with ligands that it shared with its neighbours, along the outward normal. All its atoms get the same velocity, whereas a real collision usually hits one. Of a recoil of the Ti alone, only 57% would be the motion of the group as a whole, so its threshold could be quite different.", "series": "Other records change the material, its ending, the modifier, its coverage, the kicked atoms or the angle.", "method": "Born–Oppenheimer molecular dynamics in plane-wave PAW DFT, with r²SCAN in VASP, a cutoff of 400 eV and no dipole correction. It has a shifted 2×2 mesh, Gaussian smearing of 0.2 eV, whose free energy it follows, and the PAW files Cl, N, O and Ti_pv.", "search": "The kicked atoms are given one common velocity, and the rest start still, at 0 K. Velocity Verlet moves them on VASP's forces, with no thermostat and a time step that keeps each move under about 0.1 Å. As bonds stretch, the electrons are solved again from spin-polarised starts, and a lower state is taken. A trial near the threshold then goes back to about where that state became the lower. The energy that it still gains is added to the outward motion of the kicked atoms and their ligands. A trial ends once the leading atom has turned back, or has come clear, with whatever it carries, by 2.5 Å more than the covalent radii's sum and at least 4 Å, or by 0.8 Å less once it's over the whole slab and pulled by under 0.2 eV/Å. One that does neither in 1.6 ps or 700 steps, or that nears the slab's next image, counts as not leaving. One that is clear counts as leaving if it has energy to spare. That is its kinetic energy along the normal, less the binding that remains and the numerical drift of the total energy, of which a hot molecule, or one with atoms that weren't kicked, is charged only its rise's share. The binding comes from the slab and the fragment calculated apart, each neutral and as it stands. Kicks are tried until one that takes it off and one that doesn't lie within 6%. That assumes that a stronger kick never does less, which can fail where the atom runs into others or can take them with it.", "limits": "This is one site and one direction, and counts only the first flight. What leaves is taken to be neutral, and the electrons stay in their lowest state that was found. Their total spin is free to change, which a real flight may be too quick for, and would then cost more. There are no vibrations, which would spread the threshold, and no spin–orbit coupling, which would lower it for a heavy open-shell atom. It isn't the ion energy at which sputtering begins, since an ion passes on only part of its energy, and that has to be turned outwards.", "check_against_measurements": "Three thresholds in r²SCAN were checked against electron-beam damage. A threshold's largest part is the energy to free an atom, which was checked by 24 elements' cohesive energies, without zero-point or spin–orbit terms. In r²SCAN those are a mean of 0.36 eV (6%) off, and the differences between elements 0.51 eV (25%), of which 94% have the right sign. The three thresholds meet the marks that were set beforehand, and those differences miss theirs, of 20%. Neither check has a surface of this sort, so it's unchecked.", "slab": "Ti₄₈Cl₉N₃₃O₁₂, over 93 Å². The slab was cut from the bulk crystal, with 7 atomic layers, of which 4 are Ti. The lowest 3 are held at the bulk's places. A held layer of O covers its back. Of the surface before its modification: This slab's lowest state is magnetic in r²SCAN+rVV10, and more weakly so in RPBE, which wasn't checked against a measurement. The modified layer is the lowest, in r²SCAN+rVV10 in our DFT code, of those that learned potentials proposed after 15,193 trial structures. A plasma leaves a layer that is less ordered, and often thicker. Its lattice is r²SCAN+rVV10's, from our DFT code. Its free atoms were relaxed in r²SCAN in VASP, to a largest force of 0.03 eV/Å.", "threshold_in_r²SCAN": {"no_threshold": "The search was stopped unfinished, for want of computing time. A kick of 9.471 eV took the Ti off, as TiCl. The threshold may be much lower."}, "the_kicked_atoms": {"about": "In r²SCAN, before the kick. Bonds are judged by distance, up to 1.25 times the covalent radii's sum, but none is counted between a compound's cations, and only one for an H on a non-metal. Bader's charges scatter by about 0.1 e between like atoms.", "kicked_mass_Da": 83.3, "depth_of_the_Ti_under_the_highest_atom_Å": 1.73, "bonds_to_the_rest_Å": {"Ti–N": [2.12, 2.12], "Ti–Cl": [2.51, 2.53], "Cl–Ti": [2.43, 2.46]}, "bonds_within_the_group_Å": {"Ti–Cl": [2.53]}, "in_the_way": "Going straight, a kicked Ti would pass 1.86 Å from Cl 97. They're 2.51 Å apart at rest, and their covalent radii sum to 2.62. So it probably has to squeeze past, and the threshold may not be a measure of its bonds alone.", "Bader_charges_e": {"the_kicked_Ti": 1.25, "the_whole_group": 0.53, "mean_of_the_atoms_that_hold_it": {"Cl": -0.73, "N": -1.88, "Ti": 1.34}}, "the_slab's_moment_μB": 0.67}, "frozen_removal_energy": {"about": "The energy to take the kicked atoms far away with every atom frozen, theirs and the slab's, as single points on the r²SCAN structure. The slab and the free atoms are each neutral, and each the lowest that a few starting spins led to. The other methods start from r²SCAN's electronic states, and only rVV10 has long-range dispersion. Nothing relaxes, so it's more than a desorption energy.", "eV": {"r²SCAN": 6.89, "r²SCAN+rVV10": 7.42, "PBEsol": 8.46, "RPBE": 6.05}, "the_methods": "agree that it costs energy", "spread_eV": 2.41, "spread_%_of_r²SCAN's": 35.1, "moments_in_r²SCAN_μB": {"free TiCl": 3, "the slab that is left": 1.66}, "note": "The slab that is left has 1.2 μB in PBEsol and 1.4 μB in RPBE."}, "trials_in_r²SCAN": [{"kick_eV": 9.471, "outcome": "TiCl leaves", "after_fs": 248, "steps_calculated": 95, "highest_rise_of_the_group's_centre_Å": 4.91, "kinetic_energy_along_the_normal_eV": 0.33, "binding_that_remains_eV": 0.11, "spare_eV": 0.21, "gained_by_changes_of_spin_state_eV": 0.02, "drift_of_the_total_energy_%_of_the_kick": 0.2}, {"kick_eV": 9.992, "outcome": "TiCl leaves", "after_fs": 222, "steps_calculated": 85, "highest_rise_of_the_group's_centre_Å": 5.04, "kinetic_energy_along_the_normal_eV": 0.64, "binding_that_remains_eV": 0.08, "spare_eV": 0.59, "drift_of_the_total_energy_%_of_the_kick": -0.4}], "the_slowest_flight_that_left": {"about": "In r²SCAN, after the kick of 9.471 eV. The rise, the kinetic energy and the pull are along the normal, for the centre of mass of the kicked atoms with any ligands that hung on them, less any that have broken away. Their moment is that within the PAW spheres, which hold only part of it.", "columns": ["fs", "rise_Å", "kinetic_energy_eV", "the_cell's_potential_energy_eV", "pull_back_eV_per_Å", "moment_μB"], "rows": [[12.95, 0.58, 7.21, 2.13, 6.61, 0.15], [26.34, 1.06, 4.25, 3.85, 4.66, 1.14], [44.62, 1.58, 3.08, 4.0, 0.53, 1.19], [61.22, 2.01, 2.92, 4.34, 0.38, 1.27], [80.66, 2.5, 2.57, 5.31, 0.95, 1.44], [102.41, 3.01, 2.02, 5.83, 1.26, 1.71], [127.67, 3.5, 1.35, 6.85, 1.37, 1.87], [161.36, 4.02, 0.74, 6.77, 0.88, 1.85], [206.27, 4.53, 0.43, 7.33, 0.41, 2.0]], "hardest_pull_eV_per_Å": 6.75, "at_a_rise_of_Å": 0.66, "as_TiCl_comes_clear": {"angle_from_the_normal_deg": 44, "kinetic_energy_of_its_sideways_motion_eV": 0.3, "kinetic_energy_of_its_rotation_and_vibration_eV": 0.68, "kinetic_energy_of_the_slab_eV": 0.78, "largest_move_of_an_atom_of_the_slab_Å": 1.17}}, "tests_of_the_method": {"The frozen removal energy in r²SCAN on a shifted 3×3 mesh": {"eV": 6.92, "difference_eV": 0.03, "difference_%": 0.4}}, "structure": {"about": "In Å, with atoms counted from 0.", "cell": [[10.347, 0.0, 0.0], [-5.174, 8.961, 0.0], [0.0, 0.0, 24.0]], "symbols": ["Ti", "Ti", "Ti", "Ti", "Ti", "Ti", "Ti", "Ti", "Ti", "Ti", "Ti", "Ti", "N", "N", "N", "N", "N", "N", "N", "N", "N", "N", "N", "N", "Ti", "Ti", "Ti", "Ti", "Ti", "Ti", "Ti", "Ti", "Ti", "Ti", "Ti", "Ti", "O", "O", "O", "O", "O", "O", "O", "O", "O", "O", "O", "O", "N", "N", "N", "N", "N", "N", "N", "N", "N", "N", "N", "N", "Ti", "Ti", "Ti", "Ti", "Ti", "Ti", "Ti", "Ti", "Ti", "Ti", "Ti", "Ti", "N", "N", "N", "N", "N", "N", "N", "N", "Ti", "Ti", "Ti", "Ti", "Ti", "Ti", "Ti", "Ti", "Ti", "Ti", "Ti", "Ti", "N", "Cl", "Cl", "Cl", "Cl", "Cl", "Cl", "Cl", "Cl", "Cl"], "positions": [[-1.725, 2.987, 2.95], [-1.725, 5.974, 2.95], [-4.312, 7.468, 2.95], [0.862, 1.494, 2.95], [0.862, 4.481, 2.95], [3.449, 0.0, 2.95], [3.449, 2.987, 2.95], [3.449, 5.974, 2.95], [0.862, 7.468, 2.95], [6.036, 1.494, 2.95], [6.036, 4.481, 2.95], [8.623, 0.0, 2.95], [0.0, 2.987, 4.17], [0.0, 5.974, 4.17], [-2.587, 7.468, 4.17], [2.587, 1.494, 4.17], [2.587, 4.481, 4.17], [5.174, 0.0, 4.17], [5.174, 2.987, 4.17], [5.174, 5.974, 4.17], [2.587, 7.468, 4.17], [7.761, 1.494, 4.17], [-2.587, 4.481, 4.17], [0.0, 0.0, 4.17], [-0.862, 1.494, 5.389], [-0.862, 4.481, 5.389], [-3.449, 5.974, 5.389], [1.725, 0.0, 5.389], [1.725, 2.987, 5.389], [-0.862, 7.468, 5.389], [4.312, 1.494, 5.389], [4.312, 4.481, 5.389], [1.725, 5.974, 5.389], [6.898, 0.0, 5.389], [6.898, 2.987, 5.389], [4.312, 7.468, 5.389], [6.898, 2.987, 2.0], [6.898, 0.0, 2.0], [4.312, 7.468, 2.0], [4.312, 4.481, 2.0], [4.312, 1.494, 2.0], [1.725, 5.974, 2.0], [1.725, 2.987, 2.0], [1.725, 0.0, 2.0], [-0.862, 7.468, 2.0], [-0.862, 4.481, 2.0], [-0.862, 1.494, 2.0], [-3.449, 5.974, 2.0], [0.856, 1.486, 6.63], [0.853, 4.472, 6.625], [-1.71, 5.971, 6.631], [3.454, 0.0, 6.63], [3.45, 2.995, 6.632], [0.873, 7.48, 6.628], [6.03, 1.493, 6.63], [6.026, 4.49, 6.624], [3.45, 5.968, 6.637], [8.615, 0.001, 6.634], [-1.719, 2.987, 6.635], [-4.301, 7.459, 6.629], [5.19, 8.906, 7.796], [0.025, 2.971, 7.786], [7.695, 4.472, 7.802], [-2.567, 7.443, 7.886], [2.568, 1.514, 7.872], [0.037, 6.024, 7.79], [0.013, 8.969, 7.892], [5.195, 2.959, 7.794], [2.513, 4.489, 7.815], [2.621, 7.447, 7.898], [7.713, 1.509, 7.826], [5.18, 6.022, 7.822], [1.735, 0.0, 9.058], [-0.861, 7.466, 9.07], [4.303, 1.499, 9.059], [1.715, 5.971, 9.113], [6.886, 0.033, 9.097], [6.888, 2.995, 9.048], [4.321, 7.488, 9.115], [-3.399, 5.966, 9.08], [-4.279, 7.431, 10.17], [0.888, 1.438, 10.245], [-1.788, 2.997, 10.302], [-1.655, 5.996, 10.272], [3.45, -0.002, 10.336], [0.903, 4.44, 10.167], [0.866, 7.5, 10.183], [5.986, 1.591, 10.243], [3.385, 2.928, 10.233], [3.456, 5.981, 10.324], [8.592, 0.019, 10.188], [6.115, 4.507, 10.216], [1.712, 2.958, 9.066], [-0.73, 4.477, 11.942], [-0.874, 1.424, 11.939], [7.694, -1.337, 11.999], [-3.501, 3.068, 12.053], [2.518, 4.37, 12.006], [5.337, 5.969, 12.013], [1.656, -0.089, 12.027], [-0.763, 7.444, 12.042], [4.27, 1.577, 12.056]], "held_atoms": [0, 1, 2, 3, 4, 5, 6, 7, 8, 9, 10, 11, 12, 13, 14, 15, 16, 17, 18, 19, 20, 21, 22, 23, 24, 25, 26, 27, 28, 29, 30, 31, 32, 33, 34, 35, 36, 37, 38, 39, 40, 41, 42, 43, 44, 45, 46, 47], "kicked_atoms": [89, 95], "direction_of_the_kick": [0, 0, 1], "moves_of_over_0.2_Å_by_the_end_of_the_trial_at_9.471_eV": {"Ti 82": [0.02, -0.19, -0.09], "Ti 86": [0.05, -0.19, -0.03], "Ti 88": [0.17, 0.05, -0.1], "Ti 89": [-1.94, 2.91, 5.26], "Cl 95": [0.33, -0.48, 4.45], "Cl 97": [-0.51, -0.94, -0.11], "Cl 98": [1.17, -0.07, 0.03], "Cl 100": [0.21, 0.0, 0.02]}}, "run_times": ["r²SCAN relaxation in VASP (102 atoms): 2,553 s on 32 vCPUs (AMD EPYC).", "single point in VASP (r²SCAN), 6 runs (100 to 102 atoms): 1,042 to 5,328 s each on 32 vCPUs (AMD EPYC, Intel Xeon).", "single points of a free atom or molecule in VASP, in several spin states (r²SCAN), 3 runs (2 atoms): 243 to 310 s each on 16 vCPUs (AMD EPYC, Intel Xeon).", "a leg of a r²SCAN trajectory in VASP, 20 runs (102 atoms): 4,685 to 13,616 s each on 32 vCPUs (AMD EPYC, Intel Xeon).", "single points in VASP (r²SCAN, r²SCAN+rVV10, PBEsol, RPBE), 2 runs (100 to 102 atoms): 1,869 to 3,875 s each on 32 vCPUs (AMD EPYC, Intel Xeon).", "single points of a free atom or molecule in VASP, in several spin states (r²SCAN, r²SCAN+rVV10, PBEsol, RPBE) (2 atoms): 322 s on 16 vCPUs (Intel Xeon).", "r²SCAN single point in VASP, with Bader's charges by critic2 (102 atoms): 1,315 s on 32 vCPUs (Intel Xeon)."]}